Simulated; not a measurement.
{"formula": "Cd4Te2SeS", "space_group": "I-42m", "property": "point defect", "of": {"defect": "F on Te's site"}, "method": {"name": "HSE06 supercell at one k-point, with the atoms held where r²SCAN+rVV10 left them after a search in PBEsol, and corrected for its size", "program": "VASP 6.6.1, with our DFT code for the band gap and the permittivities, and pydefect 0.10.1 for the correction", "known_error": "Twenty donors' levels were 0.13 eV from measured ones on average, but the eight deeper than 0.1 eV were 0.3 off and the worst 1.2."}, "notes": ["Charges from +1 to −1 were calculated, in a supercell of 48 atoms whose images lie 11.7 Å apart. There, at one mean-value k-point, away from Γ, VASP relaxed ten defect structures with PBEsol, and then, with r²SCAN+rVV10, the best at each charge that the defect held. A relaxation stops, often at its first step in the second functional, once it is predicted to gain under 4 meV more in the first or 8 meV in the second, and that gain is counted. One that runs out of steps may have up to 50 meV left. The size correction (after Kumagai and Oba) uses a static permittivity of 10.2 to 10.3 by axis.", "Only the nearest neighbours are listed, so longer bonds may be left out.", "The remaining notes are on the crystal's structure and ground state.", "Without spin–orbit coupling, a narrow gap in r²SCAN+rVV10 of a compound of Sb, Te, Hg or Tl can be too wide as well as too narrow.", "With spin–orbit coupling a gap in r²SCAN+rVV10 is usually too narrow, so it needn't be nearer the real one than the gap without."], "caution": "Some of these results are doubtful; see the notes after them.", "values": {"host_band_gap_eV": 1.38, "stable_charges": [1, -1], "further_charges_may_be_stable": true, "transition_levels": [{"charges": "+1/-1", "above_valence_band_eV": 1.33, "below_conduction_band_eV": 0.05}]}, "structure": {"cell": {"a": 6.262, "c": 12.422}, "sites": [["Cd", "8i", 0.2426, 0.2426, 0.3871], ["Te", "4d", 0, 0.5, 0.25], ["Se", "2a", 0, 0, 0], ["S", "2b", 0, 0, 0.5]], "relaxed_in": "r²SCAN+rVV10", "starting_structure": "a calculated one from the Alexandria database"}, "ground_state": {"method": "r²SCAN+rVV10", "program": "our DFT code", "energy_above_hull_meV_per_atom": 26, "magnetic_order": "none"}, "notes_on_the_results": {"notes": ["VASP then ran HSE06 on three of the defect's structures and on the perfect cell, with the atoms held. Those are the states that were stable in r²SCAN or might become so, and the hybrid hasn't tested any other charge. The valence-band top is the perfect cell's highest level, moved by r²SCAN's step from its k-point to the true top, and the gap of 1.4 eV is HSE06's by our DFT code. These values leave out spin–orbit coupling, which narrows the ground state's gap by 0.21 eV.", "As the Fermi level rises through the gap, the defect's charge goes from +1 to −1. (+1/−1) lies 1.33 eV above the valence-band top and 0.05 eV below the conduction-band bottom. It takes more than one electron at once, but there the charge 0 lies 0.03 eV higher by a hydrogen-like estimate, so near that a negative U isn't shown.", "Counting from the valence-band top, the study from r²SCAN+rVV10's energies, in the same gap, has (+1/−1) at 1.10 eV.", "At a charge of +1, it has 2 Cd at 2.19 Å, where Te had 4 Cd at 2.79 Å (of which 2 Cd are now 3.79 to 3.93 Å away), and lies 0.9 Å off the site. At a charge of −1, it has 2 Cd at 2.19 Å, where Te had 4 Cd at 2.79 Å (of which 2 Cd are now 3.23 Å away), and lies 1.3 Å off the site, and 2 Cd atoms have moved 0.8 to 0.9 Å towards the defect's site.", "The level (+1/−1) lies so near the conduction-band bottom that the charge −1 may not be stable."]}, "run_times": {"this_property": ["Our DFT code, r²SCAN single point, 2 runs (8 atoms): 8 s (36 k-points) and 11 s (147 k-points) on 4 vCPUs (Intel Xeon).", "Our DFT code, r²SCAN single point with band energies, 3 runs (8 atoms): from 9 s (5×5×5 k-mesh, bands at 3 k-points) to 32 s (5×5×5 k-mesh, bands at 61 k-points) on 4 vCPUs (Intel Xeon), summing to 52 s.", "Our DFT code, HSE06 single point with band energies (8 atoms, 75 k-points, bands at 1 k-point): 85 s on 16 vCPUs (Intel Xeon).", "Our DFT code, r²SCAN DFPT Γ-point phonons, permittivity and Born charges with their ground state (8 atoms, 5×5×5 k-mesh, 9×9×9 k-mesh for the density and further k-points of its own for the field's response): 3.0 min on 4 vCPUs (Intel Xeon 6975P-C).", "pydefect, finite-size charge corrections, 10 runs: 2 to 3 s each on 4 vCPUs, summing to 21 s.", "Its runs, timed or not, include those on the perfect crystal, and the semilocal search for the defect's structures."]}}